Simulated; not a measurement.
{"formula": "La2CoMnO6", "space_group": "P2_1/c", "property": "dielectric response", "method": {"name": "r²SCAN+U (U = 2.3 eV on Co and 1.7 eV on Mn) finite displacements for the vibrations and the Born charges, by forces and Berry phases, and PBEsol+U (U = 3.32 eV on Co and 3.9 eV on Mn) perturbation theory for the electronic permittivity, at 0 K, in its magnetic order", "program": "dft", "known_error": "In our tests on magnetic insulators, nearly all with a U, PBEsol's electronic permittivity on its own structures was typically 17% above the measured one (17 crystals, whose mean errors ran from 5 to 40%), and in CrN, where it stood in as it does here, both permittivities were about 35% above those of one measured film."}, "notes": ["The indices and the reflectance, at normal incidence, hold well below the gap and above the vibrations, and the polarisability is by Clausius and Mossotti's relation. A single permittivity is a mean over directions, and the single index and the reflectance follow from the mean electronic permittivity. The principal indices are listed lowest first, and the birefringence is their spread.", "Tensors have x along a and y in the plane of a and b, and a Born tensor is that of the atom at its site's listed position, with a row for each direction of the field. An element's sites are numbered in the structure's order.", "The listed frequencies are harmonic, at Γ and transverse, with each degenerate set given once. Stability away from Γ wasn't calculated.", "The remaining notes are on the crystal's structure and ground state.", "In our tests on oxides, the gap in r²SCAN with a U missed measured ones by 0.5 eV on average, and was about as often too wide as too narrow.", "r²SCAN+U can choose the wrong magnetic order, or give one to a crystal that really has none."], "caution": "Some of these results are doubtful; see the notes after them.", "structure": {"cell": {"a": 5.521, "b": 5.518, "c": 9.559, "beta": 125.54}, "sites": [["La", "4e", 0.2443, 0.0294, 0.7502], ["Co", "2a", 0, 0, 0], ["Mn", "2d", 0.5, 0, 0.5], ["O", "4e", 0.1948, 0.2133, 0.4629], ["O", "4e", 0.2508, 0.7299, 0.4617], ["O", "4e", 0.3298, 0.0107, 0.2595]], "relaxed_in": "r²SCAN+U (U = 2.3 eV on Co and 1.7 eV on Mn)", "starting_structure": "a calculated one from the Materials Project"}, "values": {"static_permittivity": 25.4, "electronic_permittivity": 7.92, "ionic_permittivity": 17.5, "refractive_index": 2.81, "principal_refractive_indices": [2.8, 2.815, 2.83], "birefringence": 0.03, "reflectance_below_the_gap": 0.226, "electronic_polarisability_Å3_per_formula_unit": 19.7, "static_permittivity_tensor": [[24.4, 0, 0.3], [0, 27.2, 0], [0.3, 0, 24.7]], "electronic_permittivity_tensor": [[8.01, 0, 0.02], [0, 7.92, 0], [0.02, 0, 7.84]], "born_charges_e": [{"site": "La", "mean": 4.35, "tensor": [[4.55, 0.24, 0.22], [0.19, 4.29, -0.01], [-0.2, 0.16, 4.22]]}, {"site": "Co", "mean": 2.52, "tensor": [[2.49, 0.02, -0.02], [0.05, 2.56, -0.07], [-0.01, -0.11, 2.52]]}, {"site": "Mn", "mean": 4.04, "tensor": [[4.06, 0.19, 0.29], [-0.04, 4.0, -0.1], [-0.15, -0.04, 4.07]]}, {"site": "O1", "mean": -2.54, "tensor": [[-2.98, 0.5, -0.28], [0.7, -2.56, 0.24], [-0.17, -0.01, -2.08]]}, {"site": "O2", "mean": -2.55, "tensor": [[-2.5, -0.7, -0.32], [-0.53, -3.03, -0.47], [-0.17, -0.27, -2.1]]}, {"site": "O3", "mean": -2.54, "tensor": [[-2.33, 0.14, 0.25], [0.16, -1.98, 0.1], [0.62, 0.14, -3.32]]}], "infrared_active_frequencies_cm-1": [82, 124, 128, 159, 161, 166, 172, 174, 210, 243, 255, 263, 270, 276, 276, 291, 301, 316, 331, 357, 380, 402, 408, 417, 429, 438, 482, 537, 544, 551, 552, 564, 566], "permittivity_that_each_adds": [0.0, 0.07, 0.66, 3.14, 3.01, 2.72, 0.02, 0.02, 0.05, 0.07, 0.0, 1.3, 1.37, 0.01, 1.12, 0.11, 0.0, 0.05, 0.06, 0.0, 0.07, 0.52, 0.65, 1.01, 0.03, 0.04, 0.04, 0.01, 0.5, 0.02, 0.47, 0.37, 0.0], "other_optical_frequencies_cm-1": [76, 97, 128, 133, 137, 139, 155, 173, 176, 233, 271, 292, 340, 379, 406, 415, 429, 480, 484, 487, 498, 584, 618, 630], "highest_polar_longitudinal_frequency_cm-1": 636}, "measured": ["Measured: electronic permittivity 3.84 (monoclinic double perovskite, ceramic, 300 K, infrared reflectivity).", "Measured: highest zone-centre phonon 642 cm⁻¹ (polycrystal, 295 K, Raman).", "Measured: highest zone-centre phonon 646 cm⁻¹ (polycrystal, 300 K, Raman).", "Measured: static permittivity 11.8 (monoclinic double perovskite, ceramic, 300 K, infrared reflectivity).", "Measured: static permittivity 15.84 (monoclinic ordered double perovskite, ceramic, 300 K, infrared reflectivity fit)."], "ground_state": {"method": "r²SCAN+U", "program": "dft", "energy_above_hull_meV_per_atom": 0, "magnetic_order": "ferromagnetic"}, "notes_on_the_results": {"notes": ["Perturbation theory here doesn't take r²SCAN with spin, so the electronic permittivity is PBEsol+U's, on the same structure. HSE06 gave no electronic permittivity. The response to a field didn't converge with the k-points of our usual mesh, and no finer one was run. So PBEsol stood in for HSE06, with a U of 3.32 eV on Co and 3.9 eV on Mn. In our tests PBEsol+U's value was 8 to 34% above HSE06's in seven magnets, and 81% in one with a narrow gap, so it doesn't compare well with another crystal's in HSE06.", "Of the 17.5 that the ions add to the mean permittivity, 3.14 comes from the vibration at 159 cm⁻¹ (kinetic energy 46% La, 25% O, 16% Co and 12% Mn), 3.01 from that at 161 cm⁻¹ (42% La, 27% O, 19% Co and 12% Mn) and 2.72 from that at 166 cm⁻¹ (41% La, 24% O, 22% Co and 13% Mn). The lowest vibration that adds 0.1 or more is at 128 cm⁻¹ (82% La), and adds 0.66. The polar vibrations' mean frequency, weighted by what each adds and taken over inverse squares, is 195 cm⁻¹.", "The lowest optical vibration's kinetic energy is 83% La and 17% O, and the highest one's 100% O.", "The structure's symmetry forbids piezoelectricity.", "For comparison, the crystal was relaxed again and calculated wholly in PBEsol, with a U of 3.32 eV on Co and 3.9 eV on Mn. Its volume there is 1.7% smaller. That gives a mean electronic permittivity of 8.51 and a static one of 25.5, with the lowest vibration at 78 cm⁻¹. That relaxation, and any run in PBEsol with phonons or Berry phases, count in this record's times, but not in its values.", "A separate calculation in HSE06, on the structure that is given, and free to go on to a finer k-mesh, gave a mean electronic permittivity of 5.87."]}, "run_times": {"this_property": ["r²SCAN+U finite-difference Γ-point phonons with their ground state (20 atoms, 72 k-points, spin-polarised): 35 min on 16 vCPUs (AMD EPYC).", "r²SCAN+U single point with Berry-phase polarisation, 31 runs (20 atoms, 144 k-points, spin-polarised): 87 s to 4.5 min each on 16 vCPUs (AMD EPYC), summing to 96 min.", "HSE06 single point (20 atoms, 24 k-points, spin-polarised): 5.4 min on 16 vCPUs (AMD EPYC).", "HSE06 DFPT permittivity and Born charges with their ground state (20 atoms, 24 k-points, spin-polarised): 37 min on 32 vCPUs (AMD EPYC).", "PBEsol+U single point, 6 runs (20 atoms, spin-polarised): from 10 s (24 k-points, light settings) to 23 s (36 k-points) on 4 vCPUs (AMD EPYC), summing to 99 s.", "PBEsol+U single point, 2 runs (20 atoms, spin-polarised): 18 s (150 k-points) and 27 s (200 k-points) on 16 vCPUs (AMD EPYC).", "PBEsol+U search for the lowest filling of the orbitals, 3 runs (20 atoms, 12 k-points, spin-polarised, light settings): 12 to 94 s each on 4 vCPUs (AMD EPYC), summing to 2.0 min.", "PBEsol+U single point with band energies, 5 runs (20 atoms, spin-polarised): from 17 s (150 k-points, bands at 10 k-points) to 30 s (150 k-points, bands at 93 k-points) on 16 vCPUs (AMD EPYC), summing to 2.1 min.", "PBEsol+U DFPT permittivity and Born charges with their ground state (20 atoms, 24 k-points, spin-polarised): 2.1 min on 16 vCPUs (AMD EPYC).", "PBEsol+U DFPT permittivity and Born charges with their ground state (20 atoms, 72 k-points, 800-point k-mesh for the field's response in a reduced basis, spin-polarised): 11 min on 32 vCPUs (AMD EPYC).", "PBEsol+U relaxation (20 atoms, 36 k-points, spin-polarised, 6 steps): 17 s on 16 vCPUs (AMD EPYC).", "PBEsol+U DFPT Γ-point phonons, permittivity and Born charges with their ground state (20 atoms, 96 k-points, 800-point k-mesh for the field's response in a reduced basis, spin-polarised): 20 min on 32 vCPUs (AMD EPYC).", "Together these used 74 vCPU-hours."]}}